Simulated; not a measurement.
{"formula": "MgZnO2", "space_group": "I-42d", "property": "band gap", "method": {"name": "HSE06, without phonons or spin–orbit coupling, but for the values that name the coupling", "program": "dft", "known_error": "In our tests on 31 oxides and halides of Zn, Cd, Ga, In, Ge, Sn or Sb, HSE06's gap was nearly always narrower than the measured one, by 0.55 eV on average."}, "caution": "The crystal's structure or ground state is in some doubt; see the notes after the results.", "values": {"band_gap_eV": 3.75, "gap_type": "direct", "valence_top_at": "Γ", "conduction_bottom_at": "Γ", "least_direct_gap_eV": 3.75, "band_gap_with_spin_orbit_eV": 3.75}, "measured": ["Measured on Mg0.5Zn0.5O (alloy): band gap 4.5 eV (film).", "Measured on MgZnO2 (alloy, P63mc): band gap 4.5 eV (film)."], "structure": {"cell": {"a": 4.541, "c": 9.161}, "sites": [["Mg", "4a", 0, 0, 0], ["Zn", "4b", 0, 0, 0.5], ["O", "8d", 0.2472, 0.25, 0.125]], "relaxed_in": "r²SCAN", "starting_structure": "a calculated one from the Alexandria database"}, "ground_state": {"method": "r²SCAN", "program": "dft", "energy_above_hull_meV_per_atom": 69, "band_gap_eV": 2.57, "magnetic_order": "none"}, "notes_on_the_results": {"notes": ["Spin–orbit coupling doesn't change the gap in r²SCAN on this structure, and so is taken not to change HSE06's.", "The remaining notes are on the crystal's structure and ground state.", "Another structure of this formula, one from the Materials Project in space group R-3m, lies 19 meV per atom below the crystal."]}, "run_times": {"this_property": ["HSE06 single point with band energies (8 atoms, 5×5×5 k-mesh, bands at 3 k-points): 19 s on 16 vCPUs (AMD EPYC).", "r²SCAN+SOC single point with band energies (8 atoms, 5×5×5 k-mesh, with a search for the band edges over many further k-points): 9 s on 16 vCPUs (AMD EPYC).", "Together these used 7.5 vCPU-minutes.", "Of these, the runs added for a study of the band edges with spin–orbit coupling (methods run: r²SCAN+SOC) used 2.4 vCPU-minutes.", "A calculation may also rest on runs that weren't added for it."]}}